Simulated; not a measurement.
{"formula": "Cs3TiBr7", "space_group": "P4/mbm", "property": "Bader charges", "method": {"name": "r²SCAN+rVV10, with Bader's analysis of the density", "program": "our DFT code", "known_error": "In our tests on over 100 crystals, our DFT code's and VASP's mean charges of an element differed by 0.01 e in the median, and by about 0.3 e at most, in perchlorates, where our DFT code's match a calculation with all the electrons."}, "notes": ["Sites are numbered by element in the order of the structure's list, and are given only where an element's atoms differ by 0.05 e or more.", "A Bader charge is not an oxidation state: in a salt it's usually smaller, and in an alloy it also counts how the atoms share the space.", "Our own script averages the atoms' charges, and gives any maximum of the density on a bond between two like atoms of a non-metal or metalloid to those atoms.", "The remaining notes are on the crystal's structure and ground state.", "The gap of a halide in r²SCAN+rVV10 is typically 25 to 35% too narrow, by our tests."], "structure": {"cell": {"a": 10.407, "c": 7.462}, "sites": [["Cs", "2a", 0, 0, 0], ["Cs", "4h", 0.1756, 0.6756, 0.5], ["Ti", "2d", 0, 0.5, 0], ["Br", "2b", 0, 0, 0.5], ["Br", "4g", 0.1697, 0.6697, 0], ["Br", "8k", 0.38, 0.88, 0.2388]], "relaxed_in": "r²SCAN+rVV10", "starting_structure": "a calculated one from the Alexandria database"}, "values": {"mean_charges_e": {"Cs": 0.86, "Ti": 1.95, "Br": -0.65}, "charges_of_unlike_sites_e": {"Br1": -0.84, "Br2": -0.61, "Br3": -0.62}, "mean_basin_volumes_Å3": {"Cs": 39.7, "Ti": 9.0, "Br": 39.4}}, "ground_state": {"method": "r²SCAN+rVV10", "program": "our DFT code", "energy_above_hull_meV_per_atom": 44, "magnetic_order": "none"}, "run_times": {"this_property": ["Our DFT code, r²SCAN+rVV10 single point with Bader charges (22 atoms, 54 k-points): 20 s on 16 vCPUs (Intel Xeon)."]}}